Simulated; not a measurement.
{"formula": "ScHfS3", "space_group": "P-6c2", "property": "Bader charges", "method": {"name": "r²SCAN, with Bader's analysis of the density", "program": "our DFT code", "known_error": "In our tests on over 100 crystals, our DFT code's and VASP's mean charges of an element differed by 0.01 e in the median, and by about 0.3 e at most, in perchlorates, where our DFT code's match a calculation with all the electrons."}, "notes": ["A Bader charge is not an oxidation state: in a salt it's usually smaller, and in an alloy it also counts how the atoms share the space.", "Our own script averages the atoms' charges, and gives any maximum of the density on a bond between two like atoms of a non-metal or metalloid to those atoms.", "Electrons between the atoms, as in an electride, count as an atom's unless the density has a maximum there.", "The values leave out spin–orbit coupling."], "structure": {"cell": {"a": 6.311, "c": 6.216}, "sites": [["Sc", "2a", 0, 0, 0], ["Hf", "2c", "1/3", "2/3", 0], ["S", "6k", 0.0153, 0.3365, 0.25]], "relaxed_in": "r²SCAN", "starting_structure": "a calculated one from the Alexandria database"}, "values": {"mean_charges_e": {"Sc": 1.75, "Hf": 2.04, "S": -1.26}, "mean_basin_volumes_Å3": {"Sc": 10.3, "Hf": 12.7, "S": 28.1}}, "ground_state": {"method": "r²SCAN", "program": "our DFT code", "energy_above_hull_meV_per_atom": 75, "magnetic_order": "none"}, "run_times": {"this_property": ["Our DFT code, r²SCAN single point with Bader charges (10 atoms, 8×8×8 k-mesh): 39 s on 4 vCPUs (Intel Xeon)."]}}